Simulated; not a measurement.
{"step": "ScCp2Cl* → ScCpCl* + (Cp)*", "covered_by": "Sc*, 21 in the cell, or 10.3 a nm²", "abbreviations": {"Cp": "cyclopentadienyl, C5H5"}, "face": "Al₃Sc(111)", "about": "Part of a network of reactions for the thermal atomic layer deposition of Al3Sc on itself. The slab was cut from the crystal at rev-vdW-DF2's lattice (a = 4.094 Å), and is 7.3 Å thick, with its lowest 50% of atoms held and Al and Sc outermost. In rev-vdW-DF2 it had the lowest surface energy of 9 endings of 5 low-index faces that aren't polar, each in its smallest cell, at chemical potentials midway between those of the film's equilibria with its two neighbouring solids. In rev-vdW-DF2's tests of this slab with Cl, CO and an adatom, a finer k-mesh than the energies' moved an energy of adsorption by up to 0.03 eV (2.3%), a wider cell (where the site was the same) by 0.04 eV (2.8%), and more held layers by 0.11 eV (7.6%), where the percentages are of those energies' mean size.", "method": "Plane-wave PAW DFT in our DFT code. rev-vdW-DF2 made the structures and vibrations, from starts that learned potentials proposed, and r²SCAN+rVV10, optB88-vdW and RPBE are single points on those structures. optB88-vdW is close kin to rev-vdW-DF2, so their agreement shows little. RPBE has no dispersion, so it binds large fragments too weakly, to the slab and to each other. A star marks what is adsorbed. Energies are electronic, with no zero-point energy unless they say so. PET-MAD ran with D3 dispersion. The slab is Al84Sc28, with its lowest 56 atoms held, in a cell of 2.03 nm² by 27.5 Å, with a dipole correction. Its k-mesh is 2×2 shifted for structures and 2×2 shifted for energies, which are extrapolated from a Gaussian smearing of 0.2 eV. Each energy had a search for lower electronic states. rev-vdW-DF2's also tested for a magnet, and the other methods have spin only where it found one. But r²SCAN+rVV10, which favours magnets, was tried with spin on this layer in any case. In a bond or a structure the slab's atoms are marked (s) and the layer's (l), and z is from the slab's highest atom under the layer alone. Atoms count as bonded within 1.22 times the sum of their covalent radii plus 0.1 Å, and hollows of different stacking aren't told apart. Wavenumbers are with the slab held still, so by the reduced mass the stretch of a bond to one of its atoms is too low, by up to about half where that atom is much the lighter. The layer is held still too, so the stretch of a heavy atom's bond to one of its light atoms can be several times too low. The layer serves as the surface. Its atoms stay near their places in the lowest arrangement found in which all touch the slab, and none of the slab's moves by over about 1.8 Å. Each energy is taken against that layer alone. Whatever the equation names is added to the whole layer. Whether such a layer would form, or last at a process's temperature, isn't tested here. Each reactant and product is at its lowest found, in a cell of its own with the whole layer.", "the_layer_alone_in_rev-vdW-DF2": {"copies_by_their_bonds": {"Sc to 3 Al": 14, "Sc to 1 Sc": 7}, "contacts_of_bonding_length_between_copies": {"Sc–Sc": 63}}, "search": "The learned potential PET-MAD began 32 scans, and refined the lowest. DFT tried 3 of its lowest paths, and a lower one may exist. Moves between sites are taken to be faster than the step.", "known_errors": ["Against 15 barriers of small molecules on Ru, Rh, Ir and NiAl, derived from measurements (three are those of functionals that match molecular beams, one of them RPBE), the mean absolute error was 0.41 eV (46% of the mean size) in rev-vdW-DF2, 0.50 (55%) in r²SCAN+rVV10, 0.35 (39%) in optB88-vdW and 0.16 (18%) in RPBE. On average rev-vdW-DF2 put the 7 from the gas 0.56 eV (77%) too low, the 5 splittings on the surface 0.29 eV (31%) too low and the 3 recombinations 0.28 eV (22%) too high. In rev-vdW-DF2, 29 differences between them of over 0.2 eV (0.87 on average) were 58% off, and 86% had the right sign. So rev-vdW-DF2 missed our pass mark (0.2 eV and 25%, with differences under 50% off and 85% right in sign). RPBE met it. Trends between faces are barely tested. No measured case had a halogen, a precursor or a large ligand, or was on Mo or a silicide.", "In all 26 whole reactions that were checked against tabulated enthalpies (of metal halides, carbonyls and RuO₄), all four methods put the way from the gaseous precursor to the film too far uphill, by a mean 1.6 to 1.9 eV a molecule (47% to 57% of the mean size). Their spread doesn't show this error, and how it's shared among the steps is unknown.", "That check is of clean faces. Among spectators only two values were checked, water's binding among O on Ru and CO's barrier to burning among O on Rh (with 0.44 of a layer, against the measured 0.5), and the mean absolute error was 0.18 eV (20% of the mean size) in rev-vdW-DF2, 0.33 (37%) in r²SCAN+rVV10, 0.18 (21%) in optB88-vdW and 0.27 (30%) in RPBE. These are too few for a pass.", "A lower arrangement may exist. A fragment that is no step's reactant has seldom had such a start.", "Of 161 random states and tops on covered faces, a search twice as long from another seed found one lower by over 0.1 eV for 29 (18%), by 1.12 eV at most, and only a higher one for 25. It found one for 1 of the 2 that had none.", "In 14 random cases with no spin in the narrower cells, VASP's r²SCAN+rVV10 gave the saddles' heights over their two ends within 0.008 eV of this program's on average (1.0% of their mean size), and 0.04 eV at worst."], "outcome": "The top is a saddle that was converged on DFT's forces, with a negative curvature along its mode. DFT relaxations from its two sides gave the structures before and after it. Those could stop at 0.05 eV/Å, so either may be a shelf and no true minimum. It's the highest point of a path of several stages, not all of which DFT followed. The reactants are still whole on both sides of this saddle, so it only changes how they're bound. A further search went on from there towards the products, and its top lies 0.74 eV lower in rev-vdW-DF2.", "top_above_the_reactants_eV": {"covered": {"rev-vdW-DF2": 0.4, "r²SCAN+rVV10": 0.45, "optB88-vdW": 0.42, "RPBE": 0.66, "range": "0.26 eV, 54% of their mean size (0.05 eV without RPBE)"}, "clean": {"rev-vdW-DF2": 0.22, "r²SCAN+rVV10": 0.26, "optB88-vdW": 0.25, "RPBE": 0.65}}, "top_above_the_free_molecule_eV": {"covered": {"rev-vdW-DF2": -2.91, "r²SCAN+rVV10": -2.92, "optB88-vdW": -2.99, "RPBE": -0.66, "range": "2.33 eV, 98% of their mean size (0.08 eV without RPBE)", "signs": "agree"}, "clean": {"rev-vdW-DF2": -1.17, "r²SCAN+rVV10": -1.15, "optB88-vdW": -1.26, "RPBE": 0.49}}, "rise_of_the_top_from_the_clean_face_eV": {"rev-vdW-DF2": -1.74, "r²SCAN+rVV10": -1.76, "optB88-vdW": -1.74, "RPBE": -1.15, "range": "0.61 eV, 38% of their mean size (0.02 eV without RPBE)", "signs": "agree"}, "rates": {"about": "By transition-state theory, at kT/h over the highest in free energy of the top and the two sides, with no tunnelling, diffusion or count of equivalent paths. Where two fragments meet, a constant is per site, and is to be multiplied by both coverages. The adsorbate's atoms vibrate harmonically on a rigid slab, with imaginary modes and those under 50 cm⁻¹ raised to that, which understates the entropy of what is loosely bound. They leave out the layer's own vibrations and the entropy of its arrangements. The products apart have no energy here, so no rise to them is counted.", "°C": [200, 300, 400], "forward": {"rev-vdW-DF2_zero_point_change_to_the_top_eV": -0.12, "rev-vdW-DF2_prefactor_over_the_top_at_300_°C_per_s": "7.5e+12", "log10_rate_constant_per_s": {"rev-vdW-DF2": [9.8, 10.4, 10.8], "r²SCAN+rVV10": [9.2, 9.9, 10.4], "optB88-vdW": [9.6, 10.3, 10.7], "RPBE": [7.1, 8.1, 8.9], "range": [2.7, 2.3, 1.9], "range_without_RPBE": [0.6, 0.5, 0.4]}}, "from_the_gas": {"about": "Of an ideal gas that is trapped at every collision, and then either leaves or takes this step, on 15 sites a nm².", "collisions_per_site_and_s_at_10_Pa": [5600.0, 5100.0, 4700.0], "log10_chance_per_collision": {"rev-vdW-DF2": [0.0, 0.0, 0.0], "r²SCAN+rVV10": [0.0, 0.0, 0.0], "optB88-vdW": [0.0, 0.0, 0.0], "RPBE": [0.0, 0.0, -0.1], "range": [0.0, 0.0, 0.1], "range_without_RPBE": [0.0, 0.0, 0.0]}}}, "in_rev-vdW-DF2": {"apart": {"ScCp2Cl*": "Sc to 4 Sc; C to 1 Sc (×3); H to 1 Sc (×3); C to 3 Sc; Cl to 3 Sc"}, "along_the_path": {"before": {"eV_against_the_top_on_the_structures_mesh": -0.1, "parting_Sc1–C20_Å": 2.47, "bonded": "Sc to 4 Sc; C to 3 Sc (×2); H to 1 Sc; C to 2 Sc; C to 1 Sc (×2); Cl to 3 Sc"}, "top": {"eV_against_the_top_on_the_structures_mesh": 0.0, "parting_Sc1–C20_Å": 2.47, "bonded": "Sc to 4 Sc; C to 3 Sc (×2); C to 2 Sc; C to 1 Sc; Cl to 3 Sc"}, "after": {"eV_against_the_top_on_the_structures_mesh": -0.68, "parting_Sc1–C20_Å": 2.5, "bonded": "Sc to 4 Sc; C to 3 Sc (×3); C to 2 Sc; C to 1 Sc; Cl to 3 Sc"}}, "at_the_top": {"bonds_to_the_slab_Å": {"Sc1–Sc(l)": [3.01, 3.13, 3.43, 3.6], "C2–Sc(l)": [2.27, 2.3, 2.59], "C4–Sc(l)": [2.27, 2.31, 2.46], "C6–Sc(l)": [2.41, 2.44], "C10–Sc(l)": [2.52], "Cl22–Sc(l)": [2.66, 2.7, 2.74]}, "own_bonds_Å": {"C2–C4": 1.57, "C4–C6": 1.55, "Sc1–C8": 2.17, "C6–C8": 1.52, "Sc1–C10": 2.47, "C2–C10": 1.53, "C8–C10": 1.53, "Sc1–C12": 2.48, "Sc1–C14": 2.52, "C12–C14": 1.42, "Sc1–C16": 2.54, "C14–C16": 1.42, "Sc1–C18": 2.49, "C16–C18": 1.43, "Sc1–C20": 2.47, "C12–C20": 1.41, "C18–C20": 1.43, "Sc1–Cl22": 2.63}, "bader_charge_e": "not given, as its basins were doubtful", "work_function_eV": {"the_layer_alone": 3.72, "with_it": 3.55}, "wavenumbers_cm-1": "122i 51 61 70 90 103 128 144 157 163 197 234 247 272 285 302 327 334 378 532 578 590 598 628 670 750 760 767 782 788 801 808 814 823 864 871 872 885 922 948 970 992 1007 1025 1051 1073 1111 1114 1144 1175 1209 1226 1341 1351 1405 1419 2616 2650 2749 2895 2971 2986 3013 3115 3129 3145", "structure_Å": "Sc1 0.00 0.00 4.97; C2 2.27 2.93 3.98; H3 2.49 3.89 4.53; C4 3.48 1.93 3.90; H5 4.37 2.28 4.51; C6 2.89 0.62 4.46; H7 3.70 -0.03 4.89; C8 1.84 1.04 5.48; H9 2.20 1.28 6.50; C10 1.16 2.16 4.70; H11 0.52 2.85 5.28; C12 -0.98 -0.15 7.25; H13 -0.39 -0.67 8.01; C14 -1.94 -0.74 6.39; H15 -2.26 -1.78 6.39; C16 -2.46 0.28 5.56; H17 -3.35 0.21 4.92; C18 -1.78 1.50 5.87; H19 -2.07 2.50 5.51; C20 -0.87 1.22 6.94; H21 -0.21 1.94 7.42; Cl22 0.60 -2.48 4.31; Sc(l) -0.35 -1.19 2.09; Sc(l) 1.82 1.36 2.40; Sc(l) 2.79 -1.44 3.20; Sc(l) -1.22 2.02 3.10; Sc(l) 0.93 4.49 2.40; Sc(l) 4.02 3.84 2.79; Sc(l) 5.11 0.87 2.39; Sc(l) 0.85 -4.32 2.35"}}, "notes": ["ScCp2Cl* is bound differently on the clean face (Cl to 1 Sc), so the two faces' values are of unlike states.", "The two faces' tops are bound in unlike ways, so their difference includes a change of path."], "doubts": ["Some of these results are doubtful; see the notes after them."], "notes_on_the_results": {"doubts": ["ScCp2Cl* had the program's warning on its electronic state: unconfirmed state.", "In rev-vdW-DF2 2 of 4 starts of ScCp2Cl* didn't stay as they were. The lowest of those became Sc(cyclo[CCHCHCHCH])CpCl* + H*, 1.44 eV below the given state, which may be short-lived.", "On PET-MAD 64 of 112 starts of ScCp2Cl* broke up, so it may split as it lands. Its state is only the lowest that stayed whole.", "The top has a moment in r²SCAN+rVV10 that differs from rev-vdW-DF2's by over 2 μB, so that energy may include the slab's own magnetism.", "The top had the program's warning on its electronic state: lower energy magnetic state, unconfirmed state.", "The layer alone has a moment in r²SCAN+rVV10 that differs from rev-vdW-DF2's by over 2 μB, so that energy may include the slab's own magnetism."]}, "run_times": ["a search for a fragment's layers with the learned potential PET-MAD (147 atoms): 5,693 s on 16 vCPUs (Intel Xeon).", "anneals by molecular dynamics, and relaxations with a learned potential, and not DFT (133 atoms): 142 s on one shared H100.", "relaxations with a learned potential, and not DFT (133 atoms): 1 s on one shared H100.", "rev-vdW-DF2 relaxation of a slab in our DFT code, 4 runs (133 atoms): 259 to 1,219 s each on 16 vCPUs (AMD EPYC, Intel Xeon).", "rev-vdW-DF2 single point on a slab in our DFT code, with a search for lower electronic states, 4 runs (133 to 155 atoms): 81 to 1,184 s each on 16 vCPUs (Intel Xeon).", "a search for a fragment's poses with the learned potential PET-MAD (155 atoms): 2,652 s on 16 vCPUs (AMD EPYC).", "a search for a step's saddles with the learned potential PET-MAD, 2 runs (155 atoms): 3,011 to 3,994 s each on 16 vCPUs (AMD EPYC, Intel Xeon).", "rev-vdW-DF2 search for a saddle and its ends in our DFT code, with the learned potential PET-MAD choosing the steps, 2 runs (155 atoms): 5,506 to 6,733 s each on 16 vCPUs (AMD EPYC, Intel Xeon).", "r²SCAN+rVV10 single point on a slab in our DFT code, with a search for lower electronic states, 4 runs (133 to 155 atoms): 381 to 7,706 s each on 16 vCPUs (AMD EPYC, Intel Xeon).", "optB88-vdW single point on a slab in our DFT code, with a search for lower electronic states, 2 runs (133 to 155 atoms): 54 to 102 s each on 16 vCPUs (AMD EPYC, Intel Xeon).", "RPBE single point on a slab in our DFT code, with a search for lower electronic states, 2 runs (133 to 155 atoms): 66 to 81 s each on 16 vCPUs (Intel Xeon).", "rev-vdW-DF2 force constants of an adsorbate by finite differences in our DFT code, 4 runs (155 atoms): 1,646 to 2,639 s each on 16 vCPUs (Intel Xeon)."]}